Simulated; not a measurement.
{"material": "amorphous Zn₂SnO₄", "nominal_atomic_percent": {"O": 57.14, "Sn": 14.29, "Zn": 28.57}, "how_its_cells_were_made": "The learned potential PET-MAD-S 1.6 cooled 6 melts of about 98 atoms (starting temperature 3100 to 3900 K) at 68 to 87 K/ps, with its pressure corrected to DFT's, to 45% of their starting temperature, and then to 300 K in a few ps. VASP, in r²SCAN+rVV10 without spin, then relaxed each glass's atoms and volume at 0 K. Springs kept the hot anions from pairing. So fast a quench leaves more disorder than a real glass has, and the composition may really crystallise or unmix.", "cell": "Number 3 of 6. One cell's values scatter about the glass's.", "atoms_in_the_cell": {"O": 56, "Sn": 14, "Zn": 28}, "structure": {"method": "A learned potential's quench, last relaxed in r²SCAN+rVV10 by our DFT code.", "cubic_cell_side_angstrom": 10.648, "positions_angstrom": {"O": [[4.11, 3.3, 1.03], [2.75, 8.15, 10.32], [1.77, 2.65, 3.41], [1.28, 8.47, 5.89], [7.87, 6.83, 2.45], [10.16, 5.01, 2.39], [6.58, 2.84, 4.06], [2.53, 8.02, 2.55], [2.43, 5.74, 3.65], [2.91, 5.46, 6.22], [10.43, 7.07, 0.66], [1.12, 2.21, 0.29], [10.34, 10.41, 3.28], [2.58, 0.83, 8.17], [7.48, 4.0, 1.68], [9.25, 4.4, 10.15], [2.1, 5.24, 1.01], [4.25, 6.58, 8.7], [4.95, 0.5, 4.43], [9.74, 7.43, 8.53], [6.06, 4.37, 9.88], [8.98, 9.79, 8.36], [7.52, 6.78, 10.43], [7.9, 1.76, 9.13], [5.2, 8.71, 2.18], [0.23, 5.17, 5.31], [6.21, 1.09, 1.6], [3.14, 3.59, 8.37], [4.29, 9.5, 7.37], [9.47, 2.59, 3.9], [5.45, 1.96, 7.01], [4.8, 6.39, 1.02], [8.85, 1.46, 1.05], [4.27, 7.57, 4.94], [10.07, 0.06, 6.03], [7.35, 10.51, 6.43], [0.09, 7.6, 3.48], [7.59, 0.36, 3.77], [8.23, 2.35, 6.33], [6.16, 9.46, 9.43], [10.62, 1.66, 8.65], [8.9, 8.06, 5.67], [1.98, 0.14, 4.82], [5.24, 1.39, 9.79], [5.21, 5.21, 3.26], [6.62, 7.35, 7.54], [1.27, 6.15, 9.07], [5.84, 4.95, 6.51], [2.99, 0.22, 0.52], [8.85, 4.71, 7.51], [0.38, 9.8, 0.17], [1.12, 9.35, 8.32], [8.01, 9.55, 0.64], [3.16, 2.85, 5.67], [0.5, 2.67, 5.98], [8.17, 5.33, 4.94]], "Sn": [[9.4, 3.87, 5.63], [8.81, 5.67, 1.07], [0.74, 8.01, 9.81], [5.61, 4.59, 1.36], [1.43, 0.56, 9.82], [1.0, 6.37, 2.24], [10.24, 8.78, 7.02], [8.99, 0.96, 7.58], [0.34, 1.3, 4.41], [7.87, 2.17, 2.65], [6.99, 0.47, 10.42], [1.91, 4.19, 4.88], [4.25, 6.98, 3.04], [6.49, 1.37, 5.44]], "Zn": [[3.36, 1.45, 4.39], [8.13, 8.41, 9.48], [2.04, 3.37, 1.5], [9.66, 10.28, 1.46], [2.46, 9.89, 6.71], [4.52, 3.19, 9.57], [4.92, 6.65, 6.52], [1.78, 2.43, 7.46], [7.72, 3.75, 8.93], [4.37, 1.38, 0.96], [4.2, 8.56, 9.05], [3.29, 9.19, 1.26], [9.14, 6.73, 3.98], [6.11, 6.24, 9.16], [4.51, 3.65, 6.8], [5.87, 10.28, 3.01], [3.2, 6.22, 10.48], [8.67, 9.8, 4.77], [10.17, 5.46, 8.72], [4.56, 0.68, 8.11], [9.95, 2.6, 10.47], [6.86, 8.02, 1.31], [2.67, 5.45, 8.08], [1.16, 9.13, 3.89], [6.32, 9.25, 7.38], [6.35, 4.68, 4.67], [7.92, 6.33, 6.63], [2.32, 7.04, 5.32]]}}, "density": {"method": "The volume that VASP's r²SCAN+rVV10 gave after the learned potential's quench.", "known_error": "It was 4% from the measured density (root mean square) in 45 oxide glasses and dense films.", "g_per_cm3": 6.04}, "thermal_conductivity": {"method": "Calculated by the harmonic theory of Allen and Feldman, in r²SCAN+rVV10 without spin, by our plane-wave PAW DFT code. That relaxed the cell's atoms again at its volume, to 0.003 eV/Å, and found its force constants by perturbation theory, at 500 eV and Γ. They were interpolated to 4×4×4 wavevectors, with the long-ranged forces of the Born charges. A mode's diffusivity sums its couplings to the others by the heat flux, and we gave that sum's delta function a Gaussian's standard deviation of 0.98 meV, which is four spacings of the lower half of the modes. The modes have Bose–Einstein statistics, and the structure is frozen at every temperature. Anharmonicity, the long free paths of sound waves, any electrons' heat and a film's interfaces are left out.", "known_error": "It usually reads low, and it failed its check on films. For about 55 bulk oxide glasses at room temperature, it gave a median 0.8 of the measured value, and 0.65 to 1.1 for eight in ten. About a quarter of those were measured as diffusivities, which we multiplied by our own heat capacities. For 19 oxide and nitride films the median was 0.8 too, but that range was 0.5 to 1.6, and it predicted the changes between one laboratory's films no better than assuming none. In–Zn and In–Ga–Zn oxides read 0.45 to 0.75, and no oxide of Hf or Zr could be checked. Other temperatures are nearly unchecked, and the cold values can be much lower still, as Si₃N₄'s was at 100 K.", "at_300_k_w_per_m_k": 0.791, "along_x_y_and_z_at_300_k_w_per_m_k": [0.783, 0.821, 0.768], "by_temperature_w_per_m_k": {"100 K": 0.454, "150 K": 0.591, "200 K": 0.683, "250 K": 0.747, "300 K": 0.791, "400 K": 0.844, "500 K": 0.873, "600 K": 0.89}}, "dielectric_response": {"method": "Perturbation theory in r²SCAN+rVV10 by our DFT code, on a shifted 2×2×2 mesh, with the ions' part from the harmonic modes at Γ. One soft mode can dominate that part in a cell.", "known_error": "These weren't themselves checked against measurements. In 356 oxide cells both constants were a median 2% above those of a method in VASP, whose static constant erred by about 25% against measured oxides. That one was 1.6 to 1.8 times too high for five of nine films with much La or Zr, and only 0.4 to 0.6 of the four highest measured constants, those of Nb₂O₅, SrTa₂O₆, LaLuO₃ and a bismuth borate.", "electronic_dielectric_constant": 4.27, "static_dielectric_constant": 17.4, "mean_born_charges_e": {"O": -2.06, "Sn": 3.94, "Zn": 2.15}}, "run_times": ["r²SCAN+rVV10 relaxation, perturbation theory with a field and Allen–Feldman sums in our DFT code (98 atoms): 592 s on 16 vCPUs (AMD EPYC)."]}